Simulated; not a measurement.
{"formula": "Cs2HgSe2", "space_group": "Pbam", "property": "refractive index and optical absorption", "method": {"name": "r²SCAN+rVV10 by independent particles, moved to HSE06's gap, without excitons, local fields, phonons or spin–orbit coupling", "program": "dft", "known_error": "In our tests on 54 crystals with direct gaps over 1.2 eV, it missed the refractive index measured below the gap by 3% on average, while Abbe numbers were about a quarter too high, and absorption near the edge was often only half the measured."}, "notes": ["If p, d or f levels of Hg form a band edge, spin–orbit coupling mixes them, which can brighten a weak or forbidden transition, though not one that parity forbids, and can shrink the spread between polarisations.", "The onsets share the error of HSE06's gap. In our tests on 150 semiconductors to which it gave 1 to 4 eV, HSE06 missed the measured gap by 0.3 eV on average, and was up to about 1 eV too narrow in ionic ones.", "The remaining notes are on the crystal's structure and ground state.", "The gap in r²SCAN+rVV10 is typically 20 to 30% too narrow, by our tests."], "values": {"refractive_index_at_long_wavelengths": 2.07, "electronic_permittivity": 4.29, "refractive_index_at_589_nm": 2.19, "refractive_index_at_589_nm_by_polarisation": {"along a": 2.51, "along b": 2.08, "along c": 1.94}, "birefringence_at_long_wavelengths": 0.449, "birefringence_at_589_nm": 0.567, "abbe_number": 11, "onset_of_direct_absorption_at_1_per_μm_eV": 3.25, "onset_above_band_gap_eV": 0.4, "onset_of_direct_absorption_at_10_per_μm_eV": 3.48, "direct_absorption_at_589_nm_per_μm": 0, "efficiency_of_an_ideal_solar_cell_0.5_μm_thick_by_direct_absorption_percent": 2.6}, "structure": {"cell": {"a": 8.221, "b": 10.265, "c": 4.734}, "sites": [["Cs", "4g", 0.1057, 0.3314, 0], ["Hg", "2b", 0, 0, 0.5], ["Se", "4h", 0.2282, 0.5933, 0.5]], "relaxed_in": "r²SCAN+rVV10", "starting_structure": "a measured one from the Crystallography Open Database"}, "measured": ["The measured optical gap is 3 eV, at an unstated temperature, by diffuse reflectance, on a powder, taken here to be of the form with space group Pbam (Donsbach and Dehnen, Inorganic Chemistry Frontiers, 2017).", "A measured optical gap includes the effect of vibrations, which usually narrow it, by as much as 1 eV in the widest gaps. The exciton's binding lowers it too, and only some calculations include that. It can lie above a calculated one where the gap is indirect or forbidden, or where it is read from a Tauc plot, which depends on the kind of transition that is assumed."], "ground_state": {"method": "r²SCAN+rVV10", "program": "dft", "energy_above_hull_meV_per_atom": 0, "magnetic_order": "none"}, "notes_on_the_results": {"notes": ["Every transition is moved up by 0.60 eV, which makes the least direct gap 2.89 eV, as in HSE06. The band gap in HSE06 is 2.85 eV, and without phonons nothing is absorbed between the two.", "The transition across r²SCAN+rVV10's least direct gap, at Γ, is forbidden or nearly so: its Kane energy 2|p|²/m is under 0.01 eV. The first transition at that point whose mean Kane energy is 1 eV or more lies 0.36 eV higher.", "Direct absorption that is under 1 per μm, but can still matter in a thick piece, begins at the least direct gap of 2.89 eV.", "Some polarisation reaches 1 per μm at 3.19 eV, and at 3.33 eV all of them do, a spread of 0.14 eV. By axis, it is first reached at 3.33 eV along a, 3.26 eV along b and 3.19 eV along c.", "Up to 10 eV, the mean ε₂, smoothed, has peaks of 3.7 at 3.9 eV, 7.6 at 5.0 eV and 4.7 at 7.3 eV.", "Sunlight (AM1.5G) offers 2.7 mA/cm² above the band gap of 2.85 eV, of which a film 500 nm thick on a mirror, with no reflection at its front, absorbs 1.1. With only the radiative loss of a perfect absorber with that gap, a film's efficiency would be 2.6%.", "Spin–orbit coupling, which is left out, narrows the band gap by 0.08 eV, but hardly changes the least direct one."]}, "run_times": {"this_property": ["HSE06 single point with band energies (10 atoms, 45 k-points, bands at 10 k-points): 46 s on 16 vCPUs (AMD EPYC).", "r²SCAN+rVV10 single point with independent-particle optics, 2 runs (10 atoms, 54 k-points): 29 s (1 k-point for the optics, 23 empty bands) and 7.1 min (67 empty bands) on 4 vCPUs (AMD EPYC).", "Together these used 43 vCPU-minutes."]}}